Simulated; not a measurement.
{"conductor": "Mo (bcc)", "space_group": "Im-3m (229)", "shape": "a free-standing (100) film", "atoms_in_the_bare_cut's_repeat": "Mo19", "nominal_thickness_nm_at_r²SCAN's_lattice": 3.0, "series": ["The (100) films of Mo (bcc)", "Conductors' bare films of about 3 nm in thickness"], "about": "The ballistic conductance counts the channels that are open along the current, with the atoms at rest. It's the most that this perfect periodic structure could pass, with ideal contacts, and isn't a resistivity: a real line conducts far less once it's longer than a mean free path, and roughness can scatter its surface's states most.", "method": "Plane-wave PAW DFT in VASP, in r²SCAN, PBEsol, RPBE and PBEsol+SOC, at 450 eV, with the datasets Mo_pv, about 15 Å of vacuum and no dipole correction. The structure is r²SCAN's, and in PBEsol and RPBE it's scaled evenly to that method's own bulk volume, without being relaxed again. PBEsol+SOC adds spin–orbit coupling to PBEsol's converged potential, without further self-consistency. The self-consistent run, which gives the work function, has a Gaussian smearing of 0.06 eV, and k-points that span 60 Å or more. In its fixed potential we took the bands and their slopes at 120 k-points in r²SCAN. Our own script then continued each level linearly across its cell of that mesh, found the chemical potential at 300 K, and averaged the number of open channels over the electrons' energies. The bulk's values are calculated likewise, along the same direction. The nominal thickness is that of a layer that holds the conductor's atoms at the bulk's mean volume for an atom. The excess energy is at 0 K, over as much of the bulk crystal as its atoms make. 1 fΩ m² is 10⁻¹⁵ Ω m², and one quantum is 77.5 µS.", "structure_found_by": "It's a flat cut through the crystal. It keeps r²SCAN's bulk lattice along its plane, in the shortest repeat. PBEsol relaxed all its atoms, both as cut and from a shaken start with no symmetry. The shaken one ended no lower, to within 7 meV, so r²SCAN then relaxed the other. Longer repeats and other packings weren't searched, so it needn't be the lowest form, and a real film might reconstruct or break up. r²SCAN's relaxation has 0.1 eV of smearing, and k-points that span 40 Å or more. With those it also tried a start with parallel moments and one with mixed signs. No moment of 0.1 μB stayed that lowers the cell by 3 meV, so the final runs start with no spin.", "tests": "Our sums gave free electrons' exact conductance within 1% in one, two and three dimensions, but they can miscount at a node or a small gap, usually upwards, unless the mesh there is very fine. Several metals' bulk conductances are within about 1% of those that a second code, our DFT code, gave by another method, and CoSi's and CuAl2's within 3%. A finer mesh moved most tested bulks' by at most about 1%. In seven films, of Cu, Ru, Mo, NiAl, MoP, CoSi and NbAs, a cutoff of 600 eV, 5 Å more vacuum, denser k-points or a finer mesh for the bands moved r²SCAN's conductance by at most 1.1%, its excess energy by 0.4% and its work function by 0.03 eV (0.7%). ", "lab_check": "The conductance hasn't been checked against measurements. The work functions missed our check, on 24 clean faces of ten elements, in films of 1.5 nm or more, against Derry, Kern and Worth's recommended values (as arXiv:1902.07811 quotes them). On average r²SCAN's were 0.28 eV (5.9%) off, PBEsol's 0.20 eV (4.2%) and RPBE's 0.41 eV (8.7%), mostly too low, where our mark was 5%. Their changes between faces were 38 to 43% off, against a mark of 35%, though about 89% had the right sign.", "results": {"r²SCAN": {"ballistic_conductance_along": {"[001]": {"in_quanta_of_2e2_over_h_per_nm_of_width": 29.7, "per_area_of_the_cross_section_per_fOhm_m2": 0.768, "the_bulk's_per_fOhm_m2": 1.23, "over_the_bulk's": 0.624, "quanta_with_the_chemical_potential_shifted_by_eV": {"-0.2": 32.8, "-0.1": 29.1, "+0.1": 31.7, "+0.2": 35.3}, "conductivity_over_the_bulk's_if_all_states_had_one_lifetime": 0.413}, "[011]": {"in_quanta_of_2e2_over_h_per_nm_of_width": 29.6, "per_area_of_the_cross_section_per_fOhm_m2": 0.765, "the_bulk's_per_fOhm_m2": 1.15, "over_the_bulk's": 0.665, "quanta_with_the_chemical_potential_shifted_by_eV": {"-0.2": 33.2, "-0.1": 29.5, "+0.1": 31.3, "+0.2": 34.8}, "conductivity_over_the_bulk's_if_all_states_had_one_lifetime": 0.413}}, "density_of_states_at_the_chemical_potential_per_eV_and_atom_of_the_conductor": 0.568, "the_bulk's_density_of_states": 0.543, "work_function_eV": 3.73, "excess_energy_eV_per_atom": 0.229, "excess_energy_per_nominal_surface_J_m2": 3.5}, "PBEsol": {"lengths_scaled_by": 0.992, "ballistic_conductance_along": {"[001]": {"in_quanta_of_2e2_over_h_per_nm_of_width": 30.6, "per_area_of_the_cross_section_per_fOhm_m2": 0.797, "the_bulk's_per_fOhm_m2": 1.31, "over_the_bulk's": 0.607, "quanta_with_the_chemical_potential_shifted_by_eV": {"-0.2": 34.4, "-0.1": 31.6, "+0.1": 32.4, "+0.2": 36.9}, "conductivity_over_the_bulk's_if_all_states_had_one_lifetime": 0.404}, "[011]": {"in_quanta_of_2e2_over_h_per_nm_of_width": 30.5, "per_area_of_the_cross_section_per_fOhm_m2": 0.795, "the_bulk's_per_fOhm_m2": 1.23, "over_the_bulk's": 0.644, "quanta_with_the_chemical_potential_shifted_by_eV": {"-0.2": 34.7, "-0.1": 32.1, "+0.1": 32.6, "+0.2": 36.6}, "conductivity_over_the_bulk's_if_all_states_had_one_lifetime": 0.404}}, "density_of_states_at_the_chemical_potential_per_eV_and_atom_of_the_conductor": 0.601, "the_bulk's_density_of_states": 0.584, "work_function_eV": 3.95, "excess_energy_eV_per_atom": 0.23, "excess_energy_per_nominal_surface_J_m2": 3.57}, "RPBE": {"lengths_scaled_by": 1.0062, "ballistic_conductance_along": {"[001]": {"in_quanta_of_2e2_over_h_per_nm_of_width": 29.6, "per_area_of_the_cross_section_per_fOhm_m2": 0.759, "the_bulk's_per_fOhm_m2": 1.25, "over_the_bulk's": 0.609, "quanta_with_the_chemical_potential_shifted_by_eV": {"-0.2": 32.9, "-0.1": 30.0, "+0.1": 32.1, "+0.2": 35.6}, "conductivity_over_the_bulk's_if_all_states_had_one_lifetime": 0.403}, "[011]": {"in_quanta_of_2e2_over_h_per_nm_of_width": 29.4, "per_area_of_the_cross_section_per_fOhm_m2": 0.755, "the_bulk's_per_fOhm_m2": 1.17, "over_the_bulk's": 0.646, "quanta_with_the_chemical_potential_shifted_by_eV": {"-0.2": 33.2, "-0.1": 30.6, "+0.1": 31.5, "+0.2": 34.9}, "conductivity_over_the_bulk's_if_all_states_had_one_lifetime": 0.403}}, "density_of_states_at_the_chemical_potential_per_eV_and_atom_of_the_conductor": 0.628, "the_bulk's_density_of_states": 0.602, "work_function_eV": 3.64, "excess_energy_eV_per_atom": 0.2, "excess_energy_per_nominal_surface_J_m2": 3.02}, "PBEsol+SOC": {"lengths_scaled_by": 0.992, "ballistic_conductance_along": {"[001]": {"in_quanta_of_2e2_over_h_per_nm_of_width": 29.1, "per_area_of_the_cross_section_per_fOhm_m2": 0.757, "the_bulk's_per_fOhm_m2": 1.3, "over_the_bulk's": 0.585, "quanta_with_the_chemical_potential_shifted_by_eV": {"-0.2": 32.6, "-0.1": 29.0, "+0.1": 31.8, "+0.2": 35.6}, "conductivity_over_the_bulk's_if_all_states_had_one_lifetime": 0.383}, "[011]": {"in_quanta_of_2e2_over_h_per_nm_of_width": 29.1, "per_area_of_the_cross_section_per_fOhm_m2": 0.76, "the_bulk's_per_fOhm_m2": 1.22, "over_the_bulk's": 0.621, "quanta_with_the_chemical_potential_shifted_by_eV": {"-0.2": 32.7, "-0.1": 29.1, "+0.1": 32.0, "+0.2": 35.6}, "conductivity_over_the_bulk's_if_all_states_had_one_lifetime": 0.383}}, "density_of_states_at_the_chemical_potential_per_eV_and_atom_of_the_conductor": 0.608, "the_bulk's_density_of_states": 0.583}}, "agreement_on_the_conductance_per_area": {"[001]": {"range_across_methods_as_percent_of_their_mean": 5, "it_is": "below the bulk's in every method"}, "[011]": {"range_across_methods_as_percent_of_their_mean": 5, "it_is": "below the bulk's in every method"}}, "inside_the_film": {"about": "In r²SCAN. The shares of the conductance along [001] weigh each state by its projections on the atoms' spheres, which favour d orbitals.", "layers": 19, "spacings_of_the_top_layers_in_the_bulk_and_here_A": [[1.577, 1.372], [1.577, 1.642], [1.577, 1.539]], "percent_of_the_conductance_by_layer_from_the_top": [["Mo", 13.5], ["Mo", 3.2], ["Mo", 5.6], ["Mo", 3.4], ["Mo", 4.7], ["Mo", 3.9], ["Mo", 4.7], ["Mo", 4.1], ["Mo", 4.8], ["Mo", 4.0], ["Mo", 4.8], ["Mo", 4.1], ["Mo", 4.7], ["Mo", 3.9], ["Mo", 4.7], ["Mo", 3.4], ["Mo", 5.6], ["Mo", 3.2], ["Mo", 13.5]], "surface_states": {"about": "States with over three quarters of their weight within 5 Å of the outermost atoms. We haven't tested which of them are topological.", "percent_of_the_conductance": 26, "percent_of_the_atoms_that_lie_there": 42}}, "structure_in_r²SCAN": {"repeat_A": [[3.1541, 0.0, 0.0], [0.0, 3.1541, 0.0]], "currents'_directions": {"[001]": [1.0, 0.0, 0.0], "[011]": [0.707, -0.707, 0.0]}, "atoms_A": [["Mo", 0.0, 0.0, 7.674], ["Mo", 1.577, 1.577, 9.046], ["Mo", 0.0, 0.0, 10.689], ["Mo", 1.577, 1.577, 12.228], ["Mo", 0.0, 0.0, 13.832], ["Mo", 1.577, 1.577, 15.386], ["Mo", 0.0, 0.0, 16.98], ["Mo", 1.577, 1.577, 18.545], ["Mo", 0.0, 0.0, 20.131], ["Mo", 1.577, 1.577, 21.7], ["Mo", 0.0, 0.0, 23.269], ["Mo", 1.577, 1.577, 24.855], ["Mo", 0.0, 0.0, 26.42], ["Mo", 1.577, 1.577, 28.014], ["Mo", 0.0, 0.0, 29.568], ["Mo", 1.577, 1.577, 31.172], ["Mo", 0.0, 0.0, 32.711], ["Mo", 1.577, 1.577, 34.354], ["Mo", 0.0, 0.0, 35.726]]}, "run_times": ["r²SCAN relaxation of a bulk crystal, in VASP, 2 runs (1 atoms): 13 to 24 s each on 16 vCPUs (AMD EPYC).", "r²SCAN bands of a bulk crystal, in VASP (1 atoms): 185 s on 16 vCPUs (AMD EPYC).", "PBEsol relaxation of a bulk crystal, in VASP, 2 runs (1 atoms): 6 to 12 s each on 16 vCPUs (AMD EPYC).", "PBEsol bands of a bulk crystal, in VASP (1 atoms): 104 s on 16 vCPUs (AMD EPYC).", "RPBE relaxation of a bulk crystal, in VASP, 2 runs (1 atoms): 9 to 10 s each on 16 vCPUs (AMD EPYC).", "RPBE bands of a bulk crystal, in VASP (1 atoms): 79 s on 16 vCPUs (AMD EPYC).", "PBEsol bands with spin–orbit coupling of a bulk crystal, in VASP (1 atoms): 336 s on 16 vCPUs (AMD EPYC).", "PBEsol relaxation of a film, in VASP, 2 runs (19 atoms): 2,193 to 4,414 s each on 16 vCPUs (AMD EPYC, Intel Xeon).", "r²SCAN relaxation of a film, in VASP (19 atoms): 4,434 s on 16 vCPUs (AMD EPYC).", "r²SCAN single point of a film, in VASP, 2 runs (19 atoms): 5,749 to 10,761 s each on 16 vCPUs (AMD EPYC, Intel Xeon).", "r²SCAN bands of a film, in VASP (19 atoms): 3,525 s on 16 vCPUs (AMD EPYC).", "r²SCAN single point of a bulk crystal, in VASP (1 atoms): 25 s on 16 vCPUs (Intel Xeon).", "PBEsol bands of a film, in VASP (19 atoms): 1,969 s on 16 vCPUs (AMD EPYC).", "PBEsol single point of a bulk crystal, in VASP (1 atoms): 27 s on 16 vCPUs (Intel Xeon).", "RPBE bands of a film, in VASP (19 atoms): 2,048 s on 16 vCPUs (AMD EPYC).", "RPBE single point of a bulk crystal, in VASP (1 atoms): 15 s on 16 vCPUs (AMD EPYC).", "PBEsol bands with spin–orbit coupling of a film, in VASP (19 atoms): 7,905 s on 16 vCPUs (AMD EPYC)."]}